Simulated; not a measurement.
{"formula": "K5IBr4", "space_group": "I4/mmm", "property": "spin–orbit splittings at the band edges", "method": {"name": "r²SCAN with spin–orbit coupling", "program": "dft", "known_error": "In our tests on 11 semiconductors with no atom heavier than tellurium, r²SCAN's split-off energies were typically 5% under the measured ones (in Carrier and Wei, arXiv:cond-mat/0403409), while its gaps are usually too narrow, and its spin splittings have had only one test against measurement (Sakano et al., arXiv:1205.3005)."}, "notes": ["The bands, and so the gap, were made self-consistent with spin–orbit coupling, with no atom moved.", "The crystal has an inversion, which with time reversal keeps every level twofold, so no band's spins are split.", "The remaining notes are on the crystal's structure and ground state.", "The gap of a halide in r²SCAN+rVV10 is typically 25 to 35% too narrow, by our tests.", "With spin–orbit coupling a gap in r²SCAN+rVV10 is usually too narrow, so it needn't be nearer the real one than the gap without."], "values": {"r²SCAN_gap_without_the_coupling_eV": 4.68, "r²SCAN_gap_with_the_coupling_eV": 4.38, "valence_top_at": "Γ", "conduction_bottom_at": "Γ", "valence_spin_splitting_meV": 0, "valence_spin_splitting_coefficient_α_eV_Å": 0, "conduction_spin_splitting_meV": 0, "conduction_spin_splitting_coefficient_α_eV_Å": 0}, "structure": {"cell": {"a": 4.706, "c": 33.161}, "sites": [["K", "2a", 0, 0, 0], ["K", "4e", 0, 0, 0.2003], ["K", "4e", 0, 0, 0.3961], ["I", "2b", 0, 0, 0.5], ["Br", "4e", 0, 0, 0.1014], ["Br", "4e", 0, 0, 0.2986]], "relaxed_in": "r²SCAN+rVV10", "starting_structure": "a calculated one from the Alexandria database"}, "ground_state": {"method": "r²SCAN+rVV10", "program": "dft", "energy_above_hull_meV_per_atom": 11, "magnetic_order": "none"}, "notes_on_the_results": {"notes": ["Without the coupling, neither edge is a threefold level that lies clear of the other bands, so no split-off energy is given."]}, "run_times": {"this_property": ["r²SCAN single point, 2 runs (10 atoms): 5 s (25 k-points) and 10 s (128 k-points) on 4 vCPUs (AMD EPYC).", "r²SCAN single point with band energies, 4 runs (10 atoms, 25 k-points): from 5 s (bands at 4 k-points) to 10 s (bands at 49 k-points) on 4 vCPUs, summing to 28 s.", "r²SCAN+SOC single point with band energies (10 atoms, 25 k-points, with a search for the band edges over many further k-points): 6 s on 16 vCPUs (AMD EPYC).", "Together these used 4.5 vCPU-minutes."]}}